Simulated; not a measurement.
{"title": "HF adding across the Si–N back bond (to *NH) of (*N)₂(*NH)SiF, on β-Si₃N₄(0001) with 6.0 NH₂ and 6.0 NH per nm² (strained by +2%)", "sort": "addition across a back bond", "process": "chemical etching, by neutral molecules or atoms in a vacuum, with no ions, light or solvent", "equation": "(*N)₂(*NH)SiF + HF(g) → (*N)₂SiF₂···*NH₂", "notation": "A star marks an atom that is bound to the rest of the solid, a dot a dangling bond, and (g) one molecule or atom in the gas.", "surface": "β-Si₃N₄(0001) with 6.0 NH₂ and 6.0 NH per nm². The slab was stretched by 2% along both directions of its plane, and its held atoms kept their heights. On the reacting Si atom, F took the place of NH₂.", "molecules": ["HF, hydrogen fluoride"], "series": [{"series": "A molecule breaks one of a surface atom's bonds (the proton's relay: none; the surface: β-Si₃N₄(0001) with 6.0 NH₂ and 6.0 NH per nm²; the site: 1; the bond: to *NH (a back bond); the atom's end groups: F; the atom's bonds to the solid: 3; the strain, in %: 2)", "what_changes": "the etchant", "here": "HF"}, {"series": "A molecule breaks one of a surface atom's bonds (the etchant: HF; the surface: β-Si₃N₄(0001) with 6.0 NH₂ and 6.0 NH per nm²; the site: 1; the bond: to *NH (a back bond); the atom's end groups: F; the atom's bonds to the solid: 3; the strain, in %: 2)", "what_changes": "the proton's relay", "here": "none"}, {"series": "A molecule breaks one of a surface atom's bonds (the etchant: HF; the proton's relay: none; the surface: β-Si₃N₄(0001) with 6.0 NH₂ and 6.0 NH per nm²; the site: 1; the bond: to *NH (a back bond); the atom's end groups: F; the atom's bonds to the solid: 3)", "what_changes": "the strain, in %", "here": "2"}], "method": {"slab": "The slab was cut from the bulk crystal, with five atomic planes. Its lowest layers are held at the bulk's places, and their cut bonds are capped with H. Its top was annealed with the learned potential PET-MAD-S 1.6, and r²SCAN+rVV10 then chose among several forms. For this record DFT relaxed all but the 60 held atoms of the slab's 157 (Si₄₅N₆₈H₄₃F), in a periodic cell of 13.42 by 13.42 Å at 120° (1.56 nm²) that is 25 Å high. The cell's sides and the held atoms' places were set beforehand, with our DFT code, another plane-wave PAW code.", "dft": "Plane-wave PAW DFT in VASP 6.6.1, with a cutoff of 500 eV, the Γ point alone, Gaussian smearing of 0.01 eV and a dipole correction. Each gas is one molecule in a box, at the same cutoff. The PAW datasets are VASP's F_GW_new, H_GW, N_GW_new and Si, whose projectors are applied in real space on slabs. Structures were converged on r²SCAN+rVV10's own forces, to 0.03 eV/Å unless a doubt says otherwise, by our optimiser, in which a learned potential only chooses the next point. Each energy is then a single point from a fresh start, with its total moment held at a whole number. Where a closed shell on a slab had orbitals that polarise easily, or a narrow gap, a start with opposed moments was tried too, and a triplet if that won, if the gap was narrow or, in r²SCAN+rVV10, if one atom had filled and empty levels close together. A molecule with a small gap was tried at other total moments. Other methods began from r²SCAN+rVV10's moments, and on a slab kept an open shell's total. The lowest state is given, and that search can miss a lower one. The values in HSE06-D3(BJ), rev-vdW-DF2 and RPBE are such single points on r²SCAN+rVV10's structures, and not those methods' own minima or saddles. RPBE has no dispersion term, so can put a state that dispersion binds, as it does a large adsorbed molecule, far too high. Short launches in RPBE start each run, seed its spins, and print the charges of r²SCAN+rVV10's orbitals, which they then hold still. Their energies and forces, of which VASP can warn, aren't used. HSE06's exact exchange is on VASP's coarser grid (PRECFOCK = Fast), which by an estimate puts about 1% of such cases off by 0.02 to 0.05 eV, or over 10% of a small value.", "search": "Paths were searched with the potential PET-MAD (PET-MAD-S 1.6, learned from r²SCAN without spin), with D3(BJ) added. From 1 choice of reacting atoms it relaxed 155 poses with the bonds half made, tried to climb from 5 of them to saddles, and drove the bonds from 16 other starts, and found 21 paths, repeats included. 3 of the lowest paths were then tried in DFT. The record gives one that runs downhill from the gas if there is one, and otherwise the lowest, preferring those without side reactions. Each saddle has a negative curvature in DFT, and was followed down on both sides. A lower path, or another reaction altogether, may exist. Any barrier between the gas and the path's start wasn't searched for in DFT. Beside those counts, a second search from 23 new starts, with another learned potential, offered DFT two further paths. The path that is given came from it. The lowest product was also sought by a second search, from new starts. Adsorbed forms were then sought again, by 114 relaxations on PET-MAD, this time also keeping those in which a proton passes to a base. Some began on the nearby NH₂ groups, which was only tried for hydrogen halides. DFT relaxed 1 of the new forms, which gave the adsorbed complex.", "clusters": "A value “on a cluster” is the slab's in HSE06-D3(BJ), plus the named method's less HSE06-D3(BJ)'s on H9F2N3Si2, which is cut from each structure around the reacting atoms, with H on its 7 cut bonds. A gas is its own cluster. Those runs are PySCF's, all-electron and scalar-relativistic (X2C), with density fitting and no counterpoise correction. The functionals are in x2c-TZVPPall with added diffuse functions, and the VV10 and rVV10 terms are evaluated on densities that were converged without them. CCSD(T) is on restricted Hartree–Fock orbitals in x2c-TZVPPall, with a frozen core, and without the empty natural orbitals that MP2 and HSE06 hardly fill. MP2 adds those orbitals and the step to x2c-QZVPPall with diffuse functions, without extrapolating. Whatever the cluster leaves out, such as most of a molecule's binding by dispersion, stays the hybrid's. As a test of the cut, the change from r²SCAN+rVV10 to HSE06-D3(BJ) in the barrier differs by 0.02 eV between cluster and slab, or 1% of that value. In six steps of deposition, ωB97M-V's values on a cluster lay a mean 0.07 eV (6%) from its values on the whole slab in our DFT code, mostly binding more, and 0.19 eV (25%) for one adsorption.", "zero_point_terms": "They are harmonic, from the vibrations of 9 atoms at and around the reacting bonds, with all the others held. DFT's are from central differences of 0.03 Å, which soften the turning of an X–H, so that a free H₂'s or HF's reads up to about 200i cm⁻¹. "}, "known_errors": ["Where 17 saddles from the same search were set against experiments, mostly for small molecules on silicon and metals, r²SCAN+rVV10's energy from the gas was off by 0.38 eV on average (70% of their mean size), and too low in 16. Against seven measured activation energies of eliminations from silanes, halodisilanes and germanes in the gas, r²SCAN+rVV10 with zero-point terms was off by 0.18 eV on average (8%), and missed our mark on the changes between like reactions (0.28 eV off, or about 100% of their mean size). On those molecules ωB97M-V (7%) and CCSD(T) (5%) met our marks. The highest step of one atom's removal didn't predict the measured activation energies of eight whole etches of Si and SiO₂, and missed our mark. Three of those, all by halogens or their atoms, had a stage for which no path to a stable product was found, and the other five were off by 0.8 eV on average (about 80%). These checks, and any counts of repeated searches, are from calculations in our DFT code, another code. The quickest 26 of 28 steps that were searched afresh in both codes had the same sort of outcome, though in one a search found only a part of the path. Their r²SCAN+rVV10 barriers and other energies differed by a mean 0.018 eV (under 2%), and by at most 0.05 eV but for two reaction energies (0.13 and 0.28 eV), whose searches probably found different products. The other 2 weren't compared.", "In a random 44 steps with a whole barrier, a harder search from another seed moved that by a mean 0.04 eV (3%), and lowered no highest saddle by over 0.05 eV, but in two it found only a barrier 0.3 or 0.5 eV (5 or 48%) higher. Of eight with a partial or stray path, it lowered one by 1.05 eV (75% of those barriers' mean). Of 11 with no barrier, it gave a saddle in one. ", "Energies are electronic ones, extrapolated to no smearing, with no zero-point, thermal or entropy terms and no spin–orbit coupling. They hold for this slab and coverage, and the slab's size wasn't varied for this case.", "A lower adsorbed form may still lie nearby. "], "doubts": ["The crystal's own narrow channels run straight through the slab, to its held back.", "Some of these results are doubtful; see the notes after them."], "reacting_bonds": {"mechanism_searched": "The reacting Si atom gains F, and its N gains H. The learned potential found no product in which those two stay apart, so they may keep a dative bond (···).", "site_and_mechanism": "directly", "bonds_to_form": ["Si85–F158", "N99–H159"], "bonds_to_break": ["F158–H159"], "bonds_free_to_break_or_stay": ["Si85–N99"]}, "outcome": "One saddle was found on the path.", "values": [{"quantity": "barrier", "definition": "The energy of the saddle less that of the adsorbed complex. The path itself starts 0.61 eV above the latter, and no barrier between those two was calculated.", "eV": {"r²SCAN+rVV10": 1.3, "CCSD(T) on a cluster": 1.5, "HSE06-D3(BJ)": 1.39, "rev-vdW-DF2": 1.28, "RPBE": 1.54, "ωB97M-V on a cluster": 1.38}, "agreement": "The slab's 3 methods with dispersion span 0.11 eV, or 8% of r²SCAN+rVV10's value.", "zero_point_term_to_add_eV": {"r²SCAN+rVV10": 0.04}}, {"quantity": "saddle's energy from the gas", "definition": "The energy of the saddle less that of the reactants apart. It's negative where the saddle lies below the gas's level.", "eV": {"r²SCAN+rVV10": 0.47, "CCSD(T) on a cluster": 0.78, "HSE06-D3(BJ)": 0.67, "rev-vdW-DF2": 0.53, "RPBE": 1.1, "ωB97M-V on a cluster": 0.65}, "agreement": "The slab's 3 methods with dispersion agree on the sign, and span 0.20 eV, or 43% of r²SCAN+rVV10's value. RPBE, without dispersion, has the same sign as r²SCAN+rVV10.", "zero_point_term_to_add_eV": {"r²SCAN+rVV10": 0.1}}, {"quantity": "reverse barrier", "definition": "The energy of the saddle less that of the path's end.", "eV": {"r²SCAN+rVV10": 0.41, "CCSD(T) on a cluster": 0.51, "HSE06-D3(BJ)": 0.43, "rev-vdW-DF2": 0.37, "RPBE": 0.41, "ωB97M-V on a cluster": 0.44}, "agreement": "The slab's 3 methods with dispersion span 0.06 eV, or 15% of r²SCAN+rVV10's value.", "zero_point_term_to_add_eV": {"r²SCAN+rVV10": -0.04}}, {"quantity": "adsorption energy", "definition": "The energy of the adsorbed complex less that of the reactants apart. It's negative where the gas binds, before it reacts. Only places near the reacting sites were searched.", "eV": {"r²SCAN+rVV10": -0.82, "CCSD(T) on a cluster": -0.72, "HSE06-D3(BJ)": -0.72, "rev-vdW-DF2": -0.76, "RPBE": -0.43, "ωB97M-V on a cluster": -0.74}, "agreement": "The slab's 3 methods with dispersion agree on the sign, and span 0.10 eV, or 12% of r²SCAN+rVV10's value. RPBE, without dispersion, has the same sign as r²SCAN+rVV10.", "zero_point_term_to_add_eV": {"r²SCAN+rVV10": 0.06}}, {"quantity": "reaction energy", "definition": "The energy of the path's end less that of the reactants apart. It's negative where the step releases energy. The product is the minimum in which this path ends, and may not be the lowest.", "eV": {"r²SCAN+rVV10": 0.07, "CCSD(T) on a cluster": 0.28, "HSE06-D3(BJ)": 0.24, "rev-vdW-DF2": 0.15, "RPBE": 0.69, "ωB97M-V on a cluster": 0.2}, "agreement": "The slab's 3 methods with dispersion agree on the sign, and span 0.17 eV. RPBE, without dispersion, has the same sign as r²SCAN+rVV10.", "zero_point_term_to_add_eV": {"r²SCAN+rVV10": 0.14}}, {"quantity": "reaction energy to the lowest product found", "definition": "The same equation's energy, to the lowest product of a separate search over sites and conformers, which a learned potential proposed and DFT relaxed. No path to that product was calculated. This case's series take this value. Its route or site: directly. In it Si85 is bonded to F157, F158, N94, N79 and N99; N99 is bonded to H132, H159, Si72 and Si85; F158 is bonded to Si85; H159 is bonded to N99.", "eV": {"r²SCAN+rVV10": -0.02, "HSE06-D3(BJ)": 0.14, "rev-vdW-DF2": 0.07, "RPBE": 0.56}, "agreement": "The slab's 3 methods with dispersion lie on both sides of zero, and span 0.16 eV."}], "rate_constants": {"about": "log₁₀ of rates in s⁻¹ over one saddle at one site, by harmonic transition-state theory. Each takes its method's energies, and r²SCAN+rVV10's quantum vibrations of the atoms that the zero-point terms cover, with those under 50 cm⁻¹ raised to that. The spread is that of the methods with dispersion. It isn't the whole error, since tunnelling, other paths, anharmonic motion and the other atoms' entropy are left out. None is given where a barrier is too low for the theory, or from a molecule that the method binds by under 3kT. They haven't been checked against measurements, and aren't rates of growth or etching.", "tables": [{"of": "From the gas over the saddle. It's for a free site and an ideal gas at 1 Torr, and holds while adsorbed molecules mostly desorb again. None is given where they would mostly fill the site.", "rates": [{"celsius": 250, "log10_per_second": {"r²SCAN+rVV10": -3.0, "CCSD(T) on a cluster": -6.0, "HSE06-D3(BJ)": -4.9, "rev-vdW-DF2": -3.5, "RPBE": -9.0, "ωB97M-V on a cluster": -4.6}, "spread_in_decades": 3.0}, {"celsius": 600, "log10_per_second": {"r²SCAN+rVV10": -0.9, "CCSD(T) on a cluster": -2.7, "HSE06-D3(BJ)": -2.0, "rev-vdW-DF2": -1.2, "RPBE": -4.5, "ωB97M-V on a cluster": -1.9}, "spread_in_decades": 1.8}]}, {"of": "From the adsorbed complex over the saddle. The molecule can desorb instead, so this doesn't rank gases by how readily they react.", "rates": [{"celsius": 25, "log10_per_second": {"r²SCAN+rVV10": -10.3, "CCSD(T) on a cluster": -13.8, "HSE06-D3(BJ)": -11.9, "rev-vdW-DF2": -10.1, "RPBE": -14.4, "ωB97M-V on a cluster": -11.8}, "spread_in_decades": 3.7}, {"celsius": 250, "log10_per_second": {"r²SCAN+rVV10": -0.6, "CCSD(T) on a cluster": -2.5, "HSE06-D3(BJ)": -1.5, "rev-vdW-DF2": -0.4, "RPBE": -2.9, "ωB97M-V on a cluster": -1.4}, "spread_in_decades": 2.1}, {"celsius": 600, "log10_per_second": {"r²SCAN+rVV10": 4.6, "CCSD(T) on a cluster": 3.4, "HSE06-D3(BJ)": 4.1, "rev-vdW-DF2": 4.7, "RPBE": 3.2, "ωB97M-V on a cluster": 4.1}, "spread_in_decades": 1.3}]}, {"of": "Backwards from the path's end over the saddle.", "rates": [{"celsius": 25, "log10_per_second": {"r²SCAN+rVV10": 6.5, "CCSD(T) on a cluster": 4.8, "HSE06-D3(BJ)": 6.2, "rev-vdW-DF2": 7.1, "RPBE": 6.5, "ωB97M-V on a cluster": 5.9}, "spread_in_decades": 2.3}, {"celsius": 250, "log10_per_second": {"r²SCAN+rVV10": 9.3, "CCSD(T) on a cluster": 8.4, "HSE06-D3(BJ)": 9.1, "rev-vdW-DF2": 9.6, "RPBE": 9.3, "ωB97M-V on a cluster": 9.0}, "spread_in_decades": 1.2}, {"celsius": 600, "log10_per_second": {"r²SCAN+rVV10": 10.8, "CCSD(T) on a cluster": 10.2, "HSE06-D3(BJ)": 10.7, "rev-vdW-DF2": 11.0, "RPBE": 10.8, "ωB97M-V on a cluster": 10.6}, "spread_in_decades": 0.8}]}]}, "states": {"about": "All of these are r²SCAN+rVV10's, unless a key names another method. An atom's number is its place in the cell, and a bonded neighbour is any atom within about 1.3 times the sum of the covalent radii, which at a saddle can be a mere contact. Energies count from the surface before the step, with any arriving gas far away. An imaginary wavenumber is from DFT's curvature along a direction that the optimiser's model gave, so its size is roughly a lower limit. Stiff vibrations are the harmonic ones above 1300 cm⁻¹, of the atoms around the reacting bonds alone. A slab's gap and edges are those of the whole thin slab at its k-points, surface states and underside included, so they aren't the material's own. Where a molecule has no bound empty level, its LUMO is a state of its box. The dipole is the whole cell's, and is positive where its positive end is on top. Bader's charges are from VASP's smooth valence density, in basins that critic2 found, and in tests lay up to 0.23 e from those of our DFT code (about 6% of Si's, and 10% of H's). ", "in_order": [{"state": "the surface before the step", "is": "a minimum", "lengths_Å": {"Si85–N99": 1.71}, "stiff_vibrations_per_cm": [3370], "bonded_neighbours_Å": {"Si85": "F157 1.61, N99 1.71, N79 1.72, N94 1.73", "N99": "H132 1.02, Si85 1.71, Si72 1.73"}, "bader_charges_e": {"Si85": 3.14, "N99": -2.0}, "gap_eV": {"r²SCAN+rVV10": 3.93, "HSE06-D3(BJ)": 4.37}, "band_edges_from_the_vacuum_eV": {"r²SCAN+rVV10": {"highest_filled": -4.48, "lowest_empty": -0.55}, "HSE06-D3(BJ)": {"highest_filled": -5.1, "lowest_empty": -0.74}}, "dipole_e_Å": 0.63, "angles_deg": {"Si85–N99–Si72": 128}}, {"state": "the arriving gas", "is": "a molecule of HF", "lengths_Å": {"F158–H159": 0.92}, "stiff_vibrations_per_cm": [4055], "bonded_neighbours_Å": {"F158": "H159 0.92", "H159": "F158 0.92"}, "bader_charges_e": {"F158": -0.77, "H159": 0.77}, "homo_lumo_gap_eV": {"r²SCAN+rVV10": 9.72, "HSE06-D3(BJ)": 10.73}}, {"state": "the adsorbed complex", "is": "a minimum off the path, the lowest that was found with the gas whole, which may lie at another site", "energy_eV": -0.82, "lengths_Å": {"F158–H159": 1.04, "H159–N149": 1.44, "F158–H130": 1.99}, "stiff_vibrations_per_cm": [2003, 3358], "bonded_neighbours_Å": {"H130": "N97 1.02", "N149": "H152 1.02, H155 1.02, Si92 1.78", "F158": "H159 1.04", "H159": "F158 1.04"}, "bader_charges_e": {"H130": 0.49, "N149": -1.59, "F158": -0.81, "H159": 0.69, "sum over the atoms from the gas": -0.13}, "gap_eV": {"r²SCAN+rVV10": 4.09, "HSE06-D3(BJ)": 4.6}, "dipole_e_Å": 0.37}, {"state": "the path's start", "is": "a minimum", "energy_eV": -0.21, "lengths_Å": {"Si85–F158": 3.16, "N99–H159": 1.73, "F158–H159": 0.97, "Si85–N99": 1.74}}, {"state": "the saddle", "is": "a saddle", "energy_eV": 0.47, "lengths_Å": {"Si85–F158": 2.27, "N99–H159": 1.04, "F158–H159": 1.61, "Si85–N99": 1.84}, "angles_deg": {"H159–F158–Si85": 67, "N99–Si85–F158": 69, "F158–H159–N99": 126, "Si85–N99–H159": 96}, "imaginary_wavenumber_per_cm": 252, "stiff_vibrations_per_cm": [1544, 3070, 3099], "bonded_neighbours_Å": {"Si85": "F157 1.62, F158 2.27, N79 1.73, N94 1.75, N99 1.84", "N99": "H132 1.04, H159 1.04, Si72 1.81, Si85 1.84", "F158": "Si85 2.27", "H159": "N99 1.04"}, "bader_charges_e": {"Si85": 3.12, "N99": -1.89, "F158": -0.83, "H159": 0.57, "sum over the atoms from the gas": -0.26}, "gap_eV": {"r²SCAN+rVV10": 4.16, "HSE06-D3(BJ)": 4.66}, "dipole_e_Å": 0.34}, {"state": "the path's end", "is": "a minimum", "energy_eV": 0.07, "lengths_Å": {"Si85–F158": 1.71, "N99–H159": 1.03, "F158–H159": 1.99, "Si85–N99": 1.93}, "stiff_vibrations_per_cm": [1639, 3141, 3199], "bonded_neighbours_Å": {"Si85": "F157 1.68, F158 1.71, N79 1.76, N94 1.81, N99 1.93", "N99": "H159 1.03, H132 1.03, Si72 1.78, Si85 1.93", "F158": "Si85 1.71", "H159": "N99 1.03"}, "bader_charges_e": {"Si85": 3.16, "N99": -1.8, "F158": -0.87, "H159": 0.51, "sum over the atoms from the gas": -0.36}, "gap_eV": {"r²SCAN+rVV10": 3.99, "HSE06-D3(BJ)": 4.48}, "dipole_e_Å": 0.49}]}, "structures": {"about": "Positions in Å of the reacting groups and the atoms that hold them, with the vacuum along +z. The minima and saddles are r²SCAN+rVV10's. The slab is periodic in its plane, so two bonded atoms may be printed a cell apart.", "the path's start": "Si72 -1.19 2.43 11.57; N79 2.05 1.43 11.49; Si85 1.64 2.33 12.89; N94 2.25 3.91 13.08; N99 -0.10 2.34 12.97; H132 -0.42 3.04 13.65; F157 2.24 1.52 14.15; F158 0.05 0.37 14.78; H159 -0.03 0.99 14.03", "the saddle": "Si72 -1.25 2.49 11.50; N79 1.99 1.38 11.56; Si85 1.61 2.21 13.02; N94 2.20 3.86 13.07; N99 -0.19 2.59 12.96; H132 -0.40 3.47 13.48; F157 2.45 1.64 14.27; F158 0.40 0.53 13.97; H159 -0.49 1.80 13.57", "the path's end": "Si72 -1.26 2.50 11.47; N79 1.96 1.37 11.58; Si85 1.57 2.08 13.15; N94 2.17 3.78 13.13; N99 -0.26 2.66 12.94; H132 -0.39 3.60 13.33; F157 2.79 1.60 14.20; F158 0.72 0.86 14.01; H159 -0.80 2.10 13.62"}, "notes_on_the_results": {"doubts": ["The path's start lies 0.61 eV above the adsorbed complex. No path up to it was converged, so a higher saddle may lie there."]}, "run_times": ["search for the lowest product with the learned potential PET-MAD and D3(BJ), 2 runs (159 atoms): 353 to 1,058 s each on 16 vCPUs (AMD EPYC, Intel Xeon).", "search for the step's paths with the learned potential PET-MAD and D3(BJ) (159 atoms): 3,104 s on 16 vCPUs (AMD EPYC).", "starts for a second search with the learned potential PET-MAD and D3(BJ) (159 atoms): 622 s on 8 vCPUs (AMD EPYC).", "searches for saddles and their ends with a learned potential, and not DFT (159 atoms): 26 s on one shared H100.", "single points on a second search's paths with the learned potential PET-MAD and D3(BJ) (159 atoms): 160 s on 4 vCPUs (AMD EPYC).", "first guesses at the step's saddles with the learned potential PET-MAD and D3(BJ) (159 atoms): 896 s on 16 vCPUs (AMD EPYC).", "relaxations with a learned potential, and not DFT (159 atoms): 28 s on one shared H100.", "checks of the proposed structures with the learned potential PET-MAD and D3(BJ) (159 atoms): 31 s on 8 vCPUs (AMD EPYC).", "search for adsorbed complexes with the learned potential PET-MAD and D3(BJ) (159 atoms): 881 s on 16 vCPUs (Intel Xeon).", "single points of a molecule or a capped cluster in HSE06-D3(BJ), ωB97M-V, r²SCAN+rVV10, in a triple-zeta basis, in PySCF, 5 runs (2 to 16 atoms): 10 to 93 s each on 8 vCPUs (AMD EPYC, Intel Xeon).", "CCSD(T) of a molecule or a capped cluster in a triple-zeta basis, with MP2 in a quadruple-zeta one, in PySCF, 2 runs (2 to 14 atoms): 10 to 107 s each on 8 vCPUs (AMD EPYC).", "CCSD(T) of a molecule or a capped cluster in a triple-zeta basis, with MP2 in a quadruple-zeta one, in PySCF, 3 runs (16 atoms): 203 to 434 s each on 16 vCPUs (AMD EPYC, Intel Xeon)."]}